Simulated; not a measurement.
{"stack_from_the_bottom_up": "NiSi(010) | about 3 O atoms per nm² | NiSi(010)", "subject": "The electrical resistance and the adhesion of a join that holds foreign atoms, such as an etch, a precursor or the air leaves, as at the floor of a via in a chip's wiring.", "series": ["Conductors on both sides of about 3 O atoms per nm² (what changes is the conductor)", "O between two crystals of NiSi(010) (what changes is its amount)", "About 3 foreign atoms per nm² between two crystals of NiSi(010) (what changes is their element)"], "method": {"structure": "Plane-wave PAW r²SCAN in our DFT code, at 0 K, with a smooth cutoff centred on 540 eV and no spin–orbit coupling. The slab has 112 atoms and 57 Å², with vacuum beyond it and a dipole correction. Its crystals share one plane lattice, at which each bulk was relaxed along the normal. Each lead's outer planes keep that bulk's spacing, and the upper ones move as one block. The rest was relaxed with 14 k-points in the plane and 0.2 eV of Gaussian smearing, without spin.", "search": "The learned potentials PET-MAD-XS and PET-MAD proposed forms, in 2,025 relaxations and short anneals. Those varied each crystal's translation and twin, the foreign atoms' places, those of a compound's unlike atoms, and the number of each lead's atoms at its face (by whole formula units), which come from or go to its bulk. The first, independent searches ended 0.00, 0.02, 0.04 and 0.14 J/m² over PET-MAD's lowest, and others went on from their forms, so a lower one may well exist. r²SCAN relaxed 13 forms, and the lowest that kept both leads' crystals whole is given, whose start PET-MAD had put 0.04 J/m² over its own. The faces, their orientation and the repeat were chosen, and the foreign atoms were kept at the join and from forming a gas's molecules, so their loss wasn't tried.", "resistance": "Landauer transmission at zero bias between two semi-infinite perfect crystals, from plane-wave PAW DFT in our DFT code, in r²SCAN, PBEsol and LAK (the meta-GGA of Lebeda, Aschebrock and Kümmel), all on one structure. The junction's potential comes from a slab of 208 atoms, with about 15 Å or more of each crystal, k-points that span 38 Å or more, a Gaussian smearing of 0.1 eV and no search for lower electronic states. Each crystal's potential comes from a bulk run of its own. The plane waves fade out smoothly around 540 eV in r²SCAN, 510 eV in PBEsol and 570 eV in LAK. The conductance per area, G, is averaged over the electrons' energies at 300 K, with the atoms at rest, and is summed over 74 inequivalent k-points in r²SCAN, on a fixed mesh of 12×12. With G₁ and G₂ the perfect crystals' ballistic conductances, the specific resistance is 1/G − (1/G₁ + 1/G₂)/2, a formula that takes the arriving electrons' directions to be randomised. 1 fΩ m² is 10⁻¹⁵ Ω m².", "adhesion": "The work of separation is the least that was found for a cut at the join, with the foreign atoms free to take any place on either face, so a fast crack may need more. The leads' atoms only relax after each such move, though that can rebuild a face. None comes from or goes to the bulk on parting, so the faces keep any vacancies of the join. The potentials relaxed 1,290 partings, and r²SCAN their best 6. Those came from two independent searches, whose works differed by 0.01 J/m² (0.4%). They tried other places for the foreign atoms only in cuts that ran among them or within about a plane of the nearest, though then from any depth, and only relaxed the other cuts. Each half keeps the stack's plane lattice, and was shaken and relaxed by r²SCAN, with no other search for reconstructions. The energies are single points with 30 k-points and 0.15 eV of smearing, extrapolated to none, each with a search for lower electronic states, which tries other magnetic orders in r²SCAN only. PBEsol and RPBE use r²SCAN's structures, scaled evenly to their own mean volume of the two leads."}, "checks_and_errors": {"resistance": "This method missed its lab check. On sharp joins of 27 pairs of elemental metals, the main method differed from the resistances measured in cold, mostly sputtered multilayers by a factor of 1.8 on average, with 16 too high, and several off by over threefold. A magnet counted by a quarter of the sum of its two spins' resistances. Without the 4 pairs that mix most in those samples the mean factor was 1.6. Where two pairs' measurements differ by over 75%, it ordered them rightly 83% of the time. Through a layer of h-BN it was many orders of magnitude under the one measurement, whose transferred sheet may not have been in clean contact. We found no usable measurement for a conducting liner, a residue or a compound's join. As a second code, SIESTA with TBtrans repeated 88 of our smaller junctions in PBEsol, on the same structures and by the same formula. Of those, 53 had a liner or residue, and 81 were drawn at random. It gave no result on 2 more. It hadn't finished 2 more. Our DFT code's whole resistance differed from SIESTA's by a median 1.9%, and by at most 17%.", "adhesion": "Works of adhesion missed our lab check, on 12 similar pairs, nearly all with Cu. Clean cells at 0 K differed from the measurements, most of which were made hot, by 99% of their size on average (10 too high).", "our_tests_of_these_stacks": "In 12 stacks, longer leads with refined k-points moved the resistance by under 4%, but by 9% through graphene. In eight, denser k-points moved the work by under 1%. The structure is far less sure. Nearly tied forms have differed twofold in resistance. In ten such joins a repeat of 1.6 to 2 times the area, with nearly the same amount, changed the resistance by a median 11% and by up to 33%. It changed the work by a median 11% and by up to 43%, except that the weakest join's doubled. Those changes include any misses of the searches. In 12 drawn at random, a search of twice the effort from another seed ended over 0.01 J/m² lower twice and higher twice, by up to 0.09 J/m² (about 4% of a typical work). ", "limits": "A join with foreign atoms is in the lowest form that was found with the conductors' faces free to rearrange, and not as a process would leave it. Leads of one conductor are aligned or twinned, so their clean join has no ordinary grain boundary and little or no resistance, whereas two conductors' has its own. The repeat is too small for wide islands. Semilocal functionals can make an oxide or a halide conduct too well."}, "layers_in_r²SCAN": {"lower NiSi": {"crystal": "MnP type", "axes_of_its_indices_A": [5.1, 3.3, 5.6], "surface_cells": 2, "principal_strains_in_the_plane_percent": [0.0, 0.0], "strain_along_the_normal_percent": 0.0}, "O": {"atoms": {"O": 2}, "atoms_per_nm2": 3.5, "range_of_their_heights_A": 0.27}, "upper NiSi": {"crystal": "MnP type", "axes_of_its_indices_A": [5.1, 3.3, 5.6], "surface_cells": 2, "principal_strains_in_the_plane_percent": [0.0, 0.0], "strain_along_the_normal_percent": 0.0, "least_angle_between_its_closest_rows_and_those_of_the_crystal_below_deg": 0}, "the_conductor's_atoms_at_the_join_beyond_two_perfect_faces": -2}, "resistance": {"by_method": {"r²SCAN": {"specific_resistance_fOhm_m2": 1.3, "conductance_per_fOhm_m2": 0.3234, "perfect_crystal's_ballistic_conductance_per_fOhm_m2": 0.557, "percent_of_channels_reflected": 42.0, "change_in_the_resistance_on_every_other_k_point_percent": 3.2}, "PBEsol": {"specific_resistance_fOhm_m2": 1.26, "conductance_per_fOhm_m2": 0.3316, "perfect_crystal's_ballistic_conductance_per_fOhm_m2": 0.569, "percent_of_channels_reflected": 41.8, "change_in_the_resistance_on_every_other_k_point_percent": 1.3}, "LAK": {"specific_resistance_fOhm_m2": 1.33, "conductance_per_fOhm_m2": 0.3195, "perfect_crystal's_ballistic_conductance_per_fOhm_m2": 0.554, "percent_of_channels_reflected": 42.4, "change_in_the_resistance_on_every_other_k_point_percent": 1.4}}, "range_across_methods_as_percent_of_their_mean": 5.1, "what_it_adds_to_a_via_of_10_by_10_nm_in_r²SCAN_ohm": 13.0}, "adhesion": {"the weakest cut": {"work_of_separation_J_m2": {"r²SCAN": 2.79, "PBEsol": 3.03, "RPBE": 2.09}, "O_atoms_on_each_half": {"lower": 0, "upper": 2}, "outer_layers_of_each_relaxed_half_ending_at_its_face": {"lower": "4 Ni + 4 Si / 4 Ni + 4 Si / 4 Ni + 4 Si", "upper": "4 Ni + 4 Si / 3 Ni + 3 Si + 1 O (over 0.7 Å) / 1 O"}, "work_functions_of_the_parted_faces_in_r²SCAN_eV": {"lower half": 4.85, "upper half": 4.93}}}, "other_low_forms": [{"r²SCAN_energy_over_the_given_form_J_m2": 0.023, "r²SCAN_specific_resistance_fOhm_m2": 1.31}, {"r²SCAN_energy_over_the_given_form_J_m2": 0.044, "the_conductor's_atoms_at_the_join_beyond_two_perfect_faces": 0, "r²SCAN_specific_resistance_fOhm_m2": 1.29}], "with_copper_for_comparison": {"Cu(111) | about 3 O atoms per nm² | Cu(111)": {"specific_resistance_fOhm_m2": {"r²SCAN": 0.345, "PBEsol": 0.337, "LAK": 0.352}, "work_of_separation_J_m2": {"r²SCAN": 2.54, "PBEsol": 2.65, "RPBE": 1.66}}}, "bonds_and_charges_in_r²SCAN": {"O": {"its_atoms": {"O": {"atoms": 2, "mean_bader_charge_e": -1.71}}, "their_neighbours": {"O-O": {"shortest_A": 2.54}, "O-Si": {"shortest_A": 1.65, "within_2.12_A": {"for_each_atom": 2.5, "mean_A": 1.74}}, "O-Ni": {"shortest_A": 2.88}}, "the_leads'_atoms_within_its_range_of_heights": {"Ni": {"atoms": 1, "mean_bader_charge_e": -0.8}}, "the_leads'_atoms_that_it_touches_beyond_that_range": {"Si": {"atoms": 5, "mean_bader_charge_e": 1.12}}}, "the leads' deeper relaxed planes": {"lower NiSi": {"Si": {"atoms": 12, "mean_bader_charge_e": 0.55}, "Ni": {"atoms": 12, "mean_bader_charge_e": -0.54}}, "upper NiSi": {"Ni": {"atoms": 12, "mean_bader_charge_e": -0.53}, "Si": {"atoms": 10, "mean_bader_charge_e": 0.55}}}, "net_bader_charge_e_per_nm2": {"O": -6.0}}, "notes": ["From the bottom up, the repeat's layers of atoms around the O are 4 Ni + 4 Si / 4 Ni + 3 Si / 4 Si + 3 Ni + 2 O / 4 Ni + 4 Si / 4 Ni + 4 Si, with 1.6, 1.7, 1.7 and 1.6 Å between their mean heights. The plane there that the fewest bonds between the leads' atoms cross has 74% as many as in the lower crystal, counting a bond as fading from 2.33 to 2.6 Å.", "On parting, 1 Si of the leads moved by over 1 Å (up to 3.6), and the work includes whatever that rebuilding gains."], "structure": {"about": "The relaxed slab. Its first 24 atoms and its next 24 are perfect crystal, which the lower and the upper lead continue.", "cell_A": [[7.5598, 0.0, 0.0], [0.6486, 7.5319, 0.0], [0.0, 0.0, 36.0]], "atoms_A": [["Si", 5.684, 3.922, 9.844], ["Si", 1.579, 0.156, 9.844], ["Si", 6.043, 0.783, 9.844], ["Si", 2.587, 4.549, 9.844], ["Ni", 2.607, 2.285, 9.844], ["Ni", 6.711, 6.051, 9.844], ["Ni", 4.482, 7.474, 9.844], ["Ni", 0.377, 3.708, 9.844], ["Si", 4.124, 1.502, 8.172], ["Si", 0.668, 5.268, 8.172], ["Si", 5.132, 5.896, 8.172], ["Si", 1.027, 2.13, 8.172], ["Ni", 6.333, 2.343, 8.172], ["Ni", 2.878, 6.109, 8.172], ["Ni", 0.0, 0.0, 8.172], ["Ni", 4.104, 3.766, 8.172], ["Si", 5.684, 3.922, 6.5], ["Si", 1.579, 0.156, 6.5], ["Si", 6.043, 0.783, 6.5], ["Si", 2.587, 4.549, 6.5], ["Ni", 2.607, 2.285, 6.5], ["Ni", 6.711, 6.051, 6.5], ["Ni", 4.482, 7.474, 6.5], ["Ni", 0.377, 3.708, 6.5], ["Ni", 8.153, 7.472, 24.905], ["Ni", 4.049, 3.706, 24.905], ["Ni", 6.278, 2.283, 24.905], ["Ni", 2.823, 6.049, 24.905], ["Si", 5.076, 5.835, 24.905], ["Si", 0.972, 2.069, 24.905], ["Si", 4.068, 1.442, 24.905], ["Si", 0.613, 5.208, 24.905], ["Ni", 4.426, 7.414, 26.577], ["Ni", 0.322, 3.648, 26.577], ["Ni", 2.551, 2.225, 26.577], ["Ni", 6.656, 5.991, 26.577], ["Si", 5.988, 0.723, 26.577], ["Si", 2.532, 4.489, 26.577], ["Si", 5.628, 3.861, 26.577], ["Si", 1.524, 0.095, 26.577], ["Ni", 8.153, 7.472, 28.249], ["Ni", 4.049, 3.706, 28.249], ["Ni", 6.278, 2.283, 28.249], ["Ni", 2.823, 6.049, 28.249], ["Si", 5.076, 5.835, 28.249], ["Si", 0.972, 2.069, 28.249], ["Si", 4.068, 1.442, 28.249], ["Si", 0.613, 5.208, 28.249], ["Si", 5.405, 3.844, 16.708], ["Si", 1.554, 0.086, 16.314], ["Si", 6.082, 0.814, 16.455], ["Si", 0.667, 5.254, 18.126], ["Ni", 2.579, 2.29, 16.413], ["Ni", 6.76, 6.088, 16.484], ["Ni", 4.539, 7.462, 16.255], ["Ni", 7.694, 3.682, 16.544], ["Si", 4.166, 1.579, 14.797], ["Si", 0.742, 5.192, 14.931], ["Si", 5.111, 5.797, 14.887], ["Si", 0.979, 2.195, 14.866], ["Ni", 6.327, 2.352, 14.737], ["Ni", 2.855, 6.129, 14.732], ["Ni", 8.196, 7.505, 14.753], ["Ni", 4.075, 3.791, 14.839], ["Si", 5.655, 3.935, 13.179], ["Si", 1.594, 0.178, 13.154], ["Si", 6.032, 0.763, 13.148], ["Si", 2.557, 4.532, 13.193], ["Ni", 2.591, 2.292, 13.182], ["Ni", 6.712, 6.02, 13.214], ["Ni", 4.5, 7.475, 13.189], ["Ni", 0.355, 3.707, 13.153], ["Si", 4.115, 1.501, 11.518], ["Si", 0.663, 5.269, 11.516], ["Si", 5.136, 5.898, 11.529], ["Si", 1.021, 2.135, 11.509], ["Ni", 6.324, 2.347, 11.499], ["Ni", 2.877, 6.106, 11.53], ["Ni", -0.002, -0.002, 11.501], ["Ni", 4.093, 3.767, 11.5], ["Ni", 7.535, 0.033, 18.179], ["Ni", 6.314, 2.255, 18.231], ["Ni", 2.531, 0.445, 18.189], ["Si", 5.076, 6.427, 18.165], ["Si", 1.018, 2.198, 18.136], ["Si", 4.114, 1.945, 18.116], ["Ni", 4.515, 7.425, 20.112], ["Ni", 7.782, 3.633, 19.884], ["Ni", 2.572, 2.215, 19.959], ["Ni", 6.75, 6.056, 19.857], ["Si", 6.04, 0.777, 19.919], ["Si", 2.436, 4.419, 19.967], ["Si", 5.55, 3.939, 19.662], ["Si", 1.521, 0.069, 20.066], ["Ni", 8.134, 7.468, 21.636], ["Ni", 4.091, 3.756, 21.423], ["Ni", 6.283, 2.313, 21.641], ["Ni", 2.82, 6.011, 21.598], ["Si", 5.122, 5.81, 21.521], ["Si", 0.953, 2.067, 21.57], ["Si", 4.129, 1.513, 21.608], ["Si", 0.592, 5.2, 21.544], ["Ni", 4.44, 7.411, 23.216], ["Ni", 0.323, 3.65, 23.231], ["Ni", 2.561, 2.231, 23.235], ["Ni", 6.655, 5.983, 23.229], ["Si", 5.988, 0.725, 23.259], ["Si", 2.54, 4.474, 23.242], ["Si", 5.603, 3.875, 23.219], ["Si", 1.537, 0.098, 23.251], ["O", 4.802, 4.724, 18.197], ["O", 2.305, 5.095, 18.466]]}, "run_times": ["r²SCAN relaxation of a bulk crystal, in our DFT code (8 atoms): 35 s on 16 vCPUs (AMD EPYC).", "r²SCAN relaxation of the bulk crystals on their common plane lattice, in our DFT code (8 atoms): 39 s on 16 vCPUs (AMD EPYC).", "search for the stack's forms with the learned potentials PET-MAD-XS and PET-MAD, 7 runs (112 to 114 atoms): 1,598 to 6,088 s each on 16 vCPUs (AMD EPYC, Intel Xeon).", "r²SCAN relaxation of the stack, in our DFT code, 13 runs (110 to 116 atoms): 13 to 32 s each on one H200.", "r²SCAN single point of a strained bulk crystal, in our DFT code (8 atoms): 70 s on 16 vCPUs (AMD EPYC).", "r²SCAN single point, in our DFT code, 5 runs (56 to 114 atoms): 21 to 50 s each on one H200.", "search for the weakest cut with the learned potentials PET-MAD-XS and PET-MAD, 2 runs (112 atoms): 388 to 427 s each on 16 vCPUs (Intel Xeon).", "r²SCAN relaxation of one of the parted halves, in our DFT code, 12 runs (48 to 64 atoms): 8 to 15 s each on one H200.", "PBEsol relaxation of a bulk crystal, in our DFT code (8 atoms): 40 s on 16 vCPUs (AMD EPYC).", "PBEsol single point, in our DFT code, 3 runs (56 to 112 atoms): 15 to 24 s each on one H200.", "RPBE relaxation of a bulk crystal, in our DFT code (8 atoms): 20 s on 16 vCPUs (AMD EPYC).", "RPBE single point, in our DFT code, 3 runs (56 to 112 atoms): 15 to 25 s each on one H200.", "r²SCAN transmission in our DFT code, 3 runs (208 to 210 atoms): 71 to 125 s each on one H200.", "PBEsol transmission in our DFT code (208 atoms): 56 s on one H200.", "LAK transmission in our DFT code (208 atoms): 94 s on one H200."]}